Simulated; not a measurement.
{"formula": "CuSCN", "space_group": "Pbca", "property": "relaxed structure and ground state", "method": {"name": "LAK", "program": "VASP 6.6.1", "in_general": "The crystal is relaxed with density functional theory in VASP, a plane-wave PAW code, using LAK, a meta-GGA functional, with spin. DFT starts from a learned potential's guess (PET-MAD or PET-OMat) where that lies near the starting structure, and from the starting structure too where the guess goes far. A few collinear magnetic orders are tried wherever a moment survives, and the relaxation keeps the starting symmetry unless such an order lowers it. All this is at 0 K, for perfectly ordered crystals, without zero-point energy, spin–orbit coupling, a Hubbard U or long-range dispersion forces. VASP gives the energies, forces and stresses, and our own optimiser moves the atoms and the cell, with the stress corrected for the finite cutoff."}, "structure": {"cell": {"a": 6.69, "b": 11.057, "c": 7.294}, "sites": [["Cu", "8c", 0.1404, 0.1863, 0.1451], ["C", "8c", 0.1371, 0.574, 0.7933], ["N", "8c", 0.1148, 0.0223, 0.2313], ["S", "8c", 0.1713, 0.7123, 0.8762]], "relaxed_in": "LAK", "starting_structure": "a calculated one from the Materials Project", "before_relaxation": {"space_group": "Pbca", "cell": {"a": 6.659, "b": 11.005, "c": 7.223}, "sites": [["Cu", "8c", 0.1363, 0.1841, 0.1561], ["C", "8c", 0.1397, 0.5782, 0.7954], ["N", "8c", 0.118, 0.0194, 0.2319], ["S", "8c", 0.1738, 0.7165, 0.8825]]}}, "values": {"volume_Å3_per_atom": 16.86, "density_g_per_cm3": 2.99, "formation_energy_eV_per_atom": 0.083, "band_gap_eV": 2.64, "least_direct_gap_eV": 2.64, "magnetic_order": "none"}, "notes_on_the_results": {"notes": ["Relaxed CuSCN: space group Pbca, 32 atoms in the primitive cell, 16.86 Å³ per atom, 2.99 g/cm³", "Neighbours: Cu has 1 N at 1.93 Å and 3 S (1 at 2.35, 1 at 2.37 and 1 at 2.38 Å) [CuNS₃ tetrahedron, angles 104 to 116°]. C has 1 N at 1.17 Å and 1 S at 1.66 Å (N–C–S 178°). N has 1 C at 1.17 Å and 1 Cu at 1.93 Å (C–N–Cu 167°). S has 1 C at 1.66 Å and 3 Cu (1 at 2.35, 1 at 2.37 and 1 at 2.38 Å). The shortest Cu–Cu distance is 3.68 Å.", "Formation energy: 0.083 eV per atom, from fcc Cu (space group Fm-3m), graphite (space group P6_3/mmc), N₂ molecules and orthorhombic S₈ (space group Fddd).", "Magnetism: no moments survive from a start with parallel spins.", "Band gap (LAK): 2.64 eV, direct, at Γ."]}, "run_times": {"this_calculation": ["The learned potential PET-MAD, first guess at the structure, which DFT may not use (32 atoms): 11 s on 4 vCPUs (Intel Xeon).", "VASP, LAK single point (32 atoms, 12 k-points, spin-polarised, light settings): 14 min on 4 vCPUs (AMD EPYC).", "VASP, LAK single point (32 atoms, 36 k-points): 5.8 min on 16 vCPUs (AMD EPYC).", "The learned potential PET-OMat, finite-difference Hessian to precondition DFT's relaxation (32 atoms): 9 s on 4 vCPUs (Intel Xeon).", "VASP, LAK relaxation (32 atoms, 12 k-points, 19 steps): 50 min on 16 vCPUs (AMD EPYC).", "VASP, LAK single point with band energies (32 atoms, 18 k-points, bands at 58 k-points): 21 min on 16 vCPUs (AMD EPYC).", "Together these used 21 vCPU-hours."]}}